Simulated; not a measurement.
{"material": "amorphous SiO₂/largely crystalline HfO₂ with an oxide layer of 75% Ta and 25% In", "family": "dipole layers between amorphous silica and largely crystalline hafnia", "design": {"dopant": "In", "codopant": "Ta", "share": 75}, "added_cations_1e14_per_cm2": {"In": 1.81, "Ta": 5.44}, "method": "Learned potentials made this structure. NEP89 quenched the two films, and PET-MAD relaxed them, and then, with every mass set to 25 u, melted the middle of the stack at 5000 K, held it at 3200 K for 4.5 ps, cooled it to 1400 K in 9 ps and then to 100 K, and relaxed it. r²SCAN at 500 eV (PAW, Γ point, dipole correction) then relaxed it for up to 12 steps, towards 0.12 eV/Å. Atoms tagged 0 stayed where the potentials put them, and those tagged 2 moved as one body. The undoped stacks' and crystalline oxides' values were calculated beforehand in the DFT code, with the same PAW files. A threshold shift is the vacuum step of a blank, which is the same stack with a layer of HfO₂, less this stack's.", "check_against_measurements": "This method missed its check: for six elements, differences between mean shifts were 0.32 V off, where 0.25 was allowed and predicting no change gives 0.44. That supports a large change's direction, and not its size. The other quantities are unchecked. No measured shift was compared for In.", "limits": "There is no silicon channel, gate metal or fixed charge, and the layer was put at the interface by hand. The potentials have no explicit long-range electrostatics. PET-MAD's energies favour large dipoles more than r²SCAN's do, so it probably exaggerates differences between layers. The slab's free faces can set its gap. The melt's height is fixed by an assumed volume for each oxide, which the added thickness mostly repeats.", "note": "This is one small glass. Its step scatters from glass to glass by 0.6 to 1.2 V, depending on the layer, so only the mean of many is a prediction. A state's shares are as the DFT code divides it among the atoms, and another division would give other shares.", "zero_of_the_shifts": "The blank only adds HfO₂ to HfO₂, which should shift nothing, yet its vacuum step lies 0.26 ± 0.05 V from that of the stack with no layer, for an unknown cause. So the zero of these shifts is unsure by about that much, and those from the blank were mostly more negative than the measured ones. This layer's mean shift is negative from the blank and positive from the stack with no layer, so the calculation doesn't show which way it moves a threshold.", "threshold_shift_of_all_cells_V": {"mean": -0.148, "standard_error": 0.063, "cells": 125, "mean_from_the_stack_with_no_layer": 0.108}, "r2SCAN": {"vacuum_step_hafnia_less_silica_eV": -0.991, "slab_gap_eV": 4.098, "highest_filled_state_shares": {"Si": 0.0, "O": 0.95, "Hf": 0.03, "Ta": 0.01, "In": 0.01}, "lowest_empty_state_shares": {"Si": 0.03, "O": 0.36, "Hf": 0.01, "Ta": 0.54, "In": 0.05}, "threshold_shift_V": -0.537, "largest_force_left_eV_per_angstrom": 0.111, "dopants": {"In": {"effective_coordination_number": 4.25, "oxygen_bond_angstrom": 2.053, "share_of_its_oxygens_on_Si": 0.56, "share_of_its_oxygens_on_Hf": 0.22}, "Ta": {"effective_coordination_number": 4.51, "oxygen_bond_angstrom": 1.917, "share_of_its_oxygens_on_Si": 0.46, "share_of_its_oxygens_on_Hf": 0.29}}, "Si_O_Si_bridges": 41, "oxygens_on_one_Si": 14, "O_O_bonds": 0}, "structure_from_the_learned_potentials": {"cell_angstrom": [10.5, 10.5, 30.0], "elements": "Si O O O O O O O O O Si O Si O O Si Si Si O O O O Si O O O O O Si O O Si O O O Si Si O O O O O O O O Si O Si O O Si Si Si O Si Si Si Si O O Si O O Si O O O Si O O Si O O O Hf Hf Hf O O Hf Hf O O O O Hf O O O Hf O O Hf O O O Hf O O Hf Hf Hf O Hf O O O O Hf O Hf O O O Hf Hf O O O O Hf O Hf O Hf O O O O Hf O O O O O O O Hf O O O O Hf Hf O O Ta O Ta Ta O Ta O O In O O Ta O O Ta O O O O O O In O O", "tags": "10111111100010110000100100100100111111000100100010111111100011001100011121121111111122221112121212122121122122222111212221212212122211211121122211111111111111111111111111", "positions_angstrom": [[6.661, 4.445, 11.906], [1.604, 3.578, 8.861], [9.062, 1.619, 9.837], [10.085, 3.818, 10.585], [7.365, 5.7, 12.581], [8.154, 9.737, 10.143], [6.995, 0.095, 12.496], [5.737, 4.75, 10.627], [5.649, 9.252, 10.737], [5.848, 6.997, 9.224], [1.526, 3.075, 7.328], [8.261, 9.441, 5.597], [9.037, 2.632, 11.062], [1.726, 1.472, 7.263], [9.831, 6.592, 12.611], [1.596, 7.525, 14.219], [8.939, 3.014, 6.243], [4.393, 4.19, 7.27], [9.164, 0.213, 7.72], [5.529, 4.785, 6.212], [5.966, 8.549, 14.586], [5.599, 0.946, 6.426], [9.341, 0.075, 6.102], [7.774, 1.78, 14.455], [7.541, 5.536, 7.781], [2.897, 3.779, 6.664], [1.77, 4.287, 15.781], [0.413, 10.182, 5.84], [8.28, 0.438, 9.04], [2.11, 6.92, 12.816], [4.138, 5.215, 8.503], [7.196, 8.347, 6.229], [1.605, 5.023, 11.042], [7.701, 8.233, 12.334], [3.67, 0.519, 10.887], [9.245, 2.272, 14.013], [1.594, 8.948, 9.628], [5.817, 3.822, 13.163], [1.435, 9.415, 8.08], [3.192, 10.084, 6.192], [8.231, 4.339, 5.54], [9.541, 1.975, 12.439], [5.116, 2.912, 7.966], [6.744, 0.899, 8.755], [8.325, 6.645, 9.971], [7.1, 5.345, 6.222], [7.702, 2.66, 7.267], [7.386, 6.855, 8.725], [3.156, 8.658, 9.984], [7.171, 6.848, 5.541], [1.205, 3.56, 10.406], [4.881, 5.842, 9.795], [2.151, 0.705, 11.495], [7.635, 3.311, 11.345], [4.31, 9.781, 10.006], [8.331, 6.898, 13.068], [7.132, 9.418, 11.369], [1.708, 10.411, 6.824], [7.702, 8.119, 7.758], [9.097, 1.572, 5.451], [4.578, 4.612, 13.913], [3.336, 4.588, 12.878], [4.488, 10.1, 8.421], [6.295, 1.896, 7.564], [0.797, 7.602, 9.757], [1.185, 10.196, 10.642], [5.653, 8.899, 6.247], [4.717, 10.113, 6.812], [10.487, 3.394, 6.754], [1.727, 2.273, 11.18], [2.767, 5.762, 11.934], [3.83, 6.357, 10.907], [4.636, 5.963, 24.548], [8.798, 6.18, 20.418], [5.111, 6.153, 19.092], [6.075, 9.466, 23.022], [10.137, 2.515, 19.04], [4.86, 6.089, 14.417], [3.312, 3.404, 18.587], [7.781, 0.675, 20.347], [2.21, 7.592, 20.405], [9.815, 5.978, 17.03], [8.891, 4.208, 18.93], [6.3, 6.038, 20.904], [2.194, 5.965, 24.497], [0.824, 2.465, 23.017], [9.887, 9.464, 24.548], [4.96, 0.716, 22.731], [3.593, 2.48, 20.821], [5.004, 2.33, 19.267], [1.065, 0.827, 18.809], [10.209, 7.715, 22.734], [5.252, 9.497, 18.84], [4.961, 7.714, 22.735], [1.027, 5.92, 20.888], [10.21, 4.216, 22.732], [10.331, 9.647, 18.621], [2.194, 2.465, 24.49], [6.344, 9.489, 20.868], [8.74, 4.213, 24.126], [6.078, 2.464, 23.027], [7.551, 4.208, 20.4], [9.887, 5.964, 24.548], [7.634, 7.806, 20.49], [3.926, 8.134, 19.558], [4.96, 4.213, 22.734], [2.236, 0.712, 22.535], [5.95, 4.268, 19.097], [0.825, 5.966, 23.022], [2.194, 9.468, 24.495], [3.488, 4.212, 24.123], [7.445, 2.467, 24.504], [7.488, 4.21, 22.541], [6.398, 0.721, 18.902], [2.376, 4.096, 20.349], [10.22, 5.851, 19.061], [7.488, 0.72, 22.542], [3.878, 0.447, 19.266], [7.487, 7.714, 22.54], [4.635, 9.464, 24.546], [3.488, 0.713, 24.12], [8.802, 2.426, 20.616], [6.074, 5.963, 23.024], [10.204, 3.021, 16.989], [3.489, 7.713, 24.124], [7.445, 9.468, 24.495], [8.963, 9.332, 20.25], [2.238, 4.216, 22.536], [0.99, 2.466, 20.819], [8.739, 7.714, 24.124], [9.888, 2.463, 24.546], [10.209, 0.714, 22.73], [9.028, 8.357, 17.585], [5.128, 2.279, 17.177], [4.636, 2.462, 24.549], [6.341, 2.438, 20.876], [7.305, 3.732, 16.256], [2.297, 0.848, 20.416], [7.445, 5.966, 24.497], [2.458, 1.041, 15.875], [0.477, 9.527, 16.475], [2.237, 7.714, 22.54], [0.825, 9.465, 23.02], [8.74, 0.714, 24.125], [4.846, 9.03, 16.96], [6.458, 7.72, 18.87], [1.226, 0.131, 14.886], [3.464, 5.788, 20.177], [10.452, 4.485, 15.944], [9.656, 8.025, 15.876], [8.43, 7.062, 14.691], [4.663, 7.622, 15.71], [0.686, 8.86, 14.064], [9.6, 3.822, 14.346], [10.157, 6.297, 10.677], [2.923, 8.01, 15.068], [4.694, 6.357, 17.12], [7.005, 10.103, 14.353], [1.402, 9.49, 20.81], [4.422, 3.527, 15.107], [6.142, 2.599, 15.618], [0.931, 4.269, 18.928], [10.337, 1.31, 14.751], [2.015, 0.487, 13.105], [0.62, 6.664, 15.174], [0.788, 7.7, 18.952], [5.852, 0.623, 15.342], [3.023, 2.884, 16.636], [8.601, 9.558, 15.149], [9.067, 0.777, 18.666]]}, "structure_after_r2SCAN": {"cell_angstrom": [10.5, 10.5, 30.0], "elements": "Si O O O O O O O O O Si O Si O O Si Si Si O O O O Si O O O O O Si O O Si O O O Si Si O O O O O O O O Si O Si O O Si Si Si O Si Si Si Si O O Si O O Si O O O Si O O Si O O O Hf Hf Hf O O Hf Hf O O O O Hf O O O Hf O O Hf O O O Hf O O Hf Hf Hf O Hf O O O O Hf O Hf O O O Hf Hf O O O O Hf O Hf O Hf O O O O Hf O O O O O O O Hf O O O O Hf Hf O O Ta O Ta Ta O Ta O O In O O Ta O O Ta O O O O O O In O O", "tags": "10111111100010110000100100100100111111000100100010111111100011001100011121121111111122221112121212122121122122222111212221212212122211211121122211111111111111111111111111", "positions_angstrom": [[6.671, 4.491, 11.907], [1.604, 3.578, 8.861], [9.029, 1.66, 9.799], [10.089, 3.833, 10.568], [7.338, 5.782, 12.541], [8.161, 9.746, 10.137], [6.977, 0.184, 12.437], [5.736, 4.743, 10.623], [5.642, 9.264, 10.729], [5.848, 6.997, 9.224], [1.526, 3.075, 7.328], [8.261, 9.441, 5.597], [9.039, 2.648, 11.042], [1.726, 1.472, 7.263], [9.816, 6.635, 12.577], [1.504, 7.654, 14.069], [8.939, 3.014, 6.243], [4.393, 4.19, 7.27], [9.164, 0.213, 7.72], [5.529, 4.785, 6.212], [5.933, 8.699, 14.5], [5.599, 0.946, 6.426], [9.341, 0.075, 6.102], [7.783, 1.899, 14.336], [7.541, 5.536, 7.781], [2.897, 3.779, 6.664], [1.696, 4.341, 15.609], [0.413, 10.182, 5.84], [8.28, 0.438, 9.04], [2.048, 7.012, 12.693], [4.138, 5.215, 8.503], [7.196, 8.347, 6.229], [1.598, 5.071, 10.976], [7.701, 8.308, 12.321], [3.673, 0.545, 10.869], [9.28, 2.33, 13.926], [1.577, 8.975, 9.633], [5.81, 3.912, 13.185], [1.435, 9.415, 8.08], [3.192, 10.084, 6.192], [8.231, 4.339, 5.54], [9.588, 1.942, 12.372], [5.116, 2.912, 7.966], [6.744, 0.899, 8.755], [8.324, 6.638, 9.965], [7.1, 5.345, 6.222], [7.702, 2.66, 7.267], [7.386, 6.855, 8.725], [3.136, 8.683, 9.999], [7.171, 6.848, 5.541], [1.208, 3.584, 10.402], [4.889, 5.84, 9.788], [2.153, 0.737, 11.466], [7.666, 3.355, 11.398], [4.301, 9.793, 10.005], [8.321, 6.967, 13.03], [7.119, 9.472, 11.359], [1.708, 10.411, 6.824], [7.702, 8.119, 7.758], [9.097, 1.572, 5.451], [4.523, 4.745, 13.844], [3.296, 4.647, 12.799], [4.488, 10.1, 8.421], [6.295, 1.896, 7.564], [0.763, 7.644, 9.771], [1.176, 10.25, 10.607], [5.653, 8.899, 6.247], [4.717, 10.113, 6.812], [10.487, 3.394, 6.754], [1.749, 2.311, 11.178], [2.742, 5.835, 11.869], [3.841, 6.4, 10.87], [4.51, 6.167, 24.341], [8.686, 6.378, 20.242], [5.012, 6.358, 18.898], [5.949, 9.67, 22.814], [10.028, 2.706, 18.85], [4.753, 6.26, 14.25], [3.207, 3.574, 18.41], [7.691, 0.865, 20.162], [2.135, 7.77, 20.21], [9.741, 6.146, 16.862], [8.8, 4.415, 18.749], [6.18, 6.262, 20.697], [2.069, 6.169, 24.289], [0.699, 2.67, 22.809], [9.761, 9.669, 24.34], [4.834, 0.92, 22.523], [3.487, 2.688, 20.647], [4.92, 2.521, 19.087], [1.002, 1.051, 18.594], [10.083, 7.92, 22.526], [5.151, 9.699, 18.647], [4.836, 7.918, 22.527], [0.918, 6.11, 20.692], [10.085, 4.42, 22.525], [10.31, 9.817, 18.553], [2.069, 2.67, 24.282], [6.232, 9.68, 20.664], [8.615, 4.418, 23.918], [5.952, 2.669, 22.819], [7.446, 4.418, 20.199], [9.761, 6.169, 24.34], [7.526, 8.007, 20.282], [3.857, 8.335, 19.407], [4.835, 4.418, 22.526], [2.11, 0.917, 22.327], [5.855, 4.478, 18.907], [0.7, 6.17, 22.814], [2.069, 9.673, 24.287], [3.363, 4.417, 23.915], [7.32, 2.672, 24.296], [7.363, 4.415, 22.334], [6.322, 0.906, 18.715], [2.27, 4.293, 20.145], [10.126, 6.046, 18.899], [7.362, 0.924, 22.334], [3.796, 0.648, 19.096], [7.362, 7.919, 22.333], [4.51, 9.668, 24.338], [3.363, 0.917, 23.912], [8.686, 2.63, 20.415], [5.949, 6.168, 22.816], [10.07, 3.198, 16.808], [3.364, 7.918, 23.916], [7.319, 9.672, 24.287], [8.87, 9.527, 20.124], [2.113, 4.421, 22.328], [0.875, 2.673, 20.614], [8.614, 7.918, 23.916], [9.763, 2.668, 24.338], [10.083, 0.918, 22.522], [9.0, 8.472, 17.551], [5.09, 2.481, 17.025], [4.51, 2.666, 24.341], [6.235, 2.64, 20.682], [7.27, 3.91, 16.078], [2.204, 1.07, 20.212], [7.32, 6.17, 24.289], [2.469, 1.085, 15.794], [0.465, 9.592, 16.402], [2.112, 7.919, 22.332], [0.7, 9.669, 22.813], [8.615, 0.919, 23.917], [4.655, 9.222, 16.785], [6.362, 7.925, 18.647], [1.221, 0.174, 14.838], [3.348, 5.987, 19.959], [10.402, 4.636, 15.758], [9.637, 8.087, 15.84], [8.413, 7.128, 14.646], [4.553, 7.817, 15.542], [0.521, 8.938, 13.96], [9.614, 3.903, 14.155], [10.157, 6.288, 10.655], [2.824, 8.259, 14.86], [4.575, 6.55, 16.936], [7.02, 10.236, 14.319], [1.245, 9.699, 20.536], [4.352, 3.678, 15.034], [6.129, 2.763, 15.454], [0.833, 4.47, 18.715], [10.356, 1.394, 14.716], [2.024, 0.487, 13.062], [0.633, 6.749, 15.079], [0.764, 7.847, 18.746], [5.957, 0.746, 15.408], [2.957, 2.968, 16.488], [8.573, 9.635, 15.122], [9.011, 0.935, 18.518]]}, "run_times": ["melt and quench of 2 cells with the learned potential PET-MAD, 64 runs (170 atoms): 2,376 to 5,275 s each on 4 vCPUs (AMD EPYC, Intel Xeon).", "r²SCAN relaxation, 128 runs (170 atoms): 103 to 959 s each on 16 vCPUs (AMD EPYC, Intel Xeon).", "HSE06 single point, 4 runs (170 atoms): 453 to 756 s each on 16 vCPUs (AMD EPYC, Intel Xeon)."]}